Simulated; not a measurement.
{"formula": "Cs3RbMg2Pb2", "space_group": "Pm", "property": "band gap", "method": {"name": "HSE06, without phonons or spin–orbit coupling, but for the values that name the coupling", "program": "dft", "known_error": "In our tests on 27 semiconductors to which it gave under 1 eV, HSE06 missed the measured gap by 0.2 eV on average."}, "notes": ["HSE06's band edges were sought on its k-mesh, at points where the ground state's bands lie at or near their edges, and where its own levels pointed to a narrower gap. So a place that symmetry doesn't fix is usually taken from those bands, and is only rough.", "The change that spin–orbit coupling makes to the gap is from HSE06 made self-consistent with it.", "The gap with the coupling is the one to compare with measurement.", "In our tests on 16 gaps under 4 eV, HSE06 with the coupling was 0.2 eV narrower than measured on average, and it can be 1 eV narrower in an ionic crystal.", "Coordinates of k are in the reciprocal axes of the conventional cell.", "The remaining notes are on the crystal's structure and ground state.", "The ground state's two gaps alone don't show whether spin–orbit coupling has inverted the bands."], "caution": "Some of these results are doubtful; see the notes after them.", "values": {"band_gap_eV": 0.32, "gap_type": "indirect", "valence_top_at": "near k = (0.39, 0.03, −0.57)", "conduction_bottom_at": "Γ", "least_direct_gap_eV": 0.37, "least_direct_gap_at": "Γ", "band_gap_with_spin_orbit_eV": 0.18, "least_direct_gap_with_spin_orbit_eV": 0.47}, "structure": {"cell": {"a": 7.485, "b": 6.923, "c": 7.697, "beta": 105.99}, "sites": [["Cs", "1a", 0, 0, 0], ["Cs", "1a", 0.3412, 0, 0.6681], ["Cs", "1b", 0.0759, 0.5, 0.3855], ["Rb", "1b", 0.7326, 0.5, 0.7173], ["Mg", "2c", 0.5392, 0.2495, 0.1968], ["Pb", "1a", 0.781, 0, 0.4456], ["Pb", "1b", 0.3051, 0.5, 0.9418]], "relaxed_in": "r²SCAN", "starting_structure": "a calculated one from the Open Quantum Materials Database"}, "ground_state": {"method": "r²SCAN", "program": "dft", "energy_above_hull_meV_per_atom": 2, "band_gap_eV": 0.33, "band_gap_with_spin_orbit_eV": 0.2, "magnetic_order": "none"}, "notes_on_the_results": {"notes": ["In so narrow a gap the coupling may have inverted the bands, which this calculation doesn't check."]}, "run_times": {"this_property": ["HSE06 single point with band energies, 3 runs (8 atoms): from 21 s (12 k-points, bands at 7 k-points) to 41 s (36 k-points, bands at 7 k-points) on 16 vCPUs (Intel Xeon), summing to 89 s.", "HSE06+SOC single point with band energies, 2 runs (8 atoms, 3×3×3 k-mesh): 2.9 min (bands at 2 k-points) and 7.3 min (bands at 7 k-points) on 16 vCPUs (Intel Xeon).", "Together these used 3.1 vCPU-hours."]}}